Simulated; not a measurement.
{"formula": "C16H12N2O8", "space_group": "P-1", "property": "point defect", "of": {"defect": "O vacancy", "site": ["O", "2i", 0.3112, 0.172, 0.7237]}, "method": {"name": "DD-RSH-CAM supercell at one k-point, with the atoms held where r²SCAN+rVV10 left them after a search in PBEsol, and corrected for its size", "program": "VASP 6.6.1, with our DFT code for the band gap and the permittivities, and pydefect 0.10.1 for the correction", "known_error": "Seven anion vacancies' levels were 0.2 eV from measured ones on average."}, "notes": ["Charges from +2 to −2 were calculated, in a supercell of 152 atoms whose images lie 10.2 Å apart. There, at one mean-value k-point, away from Γ, VASP relaxed ten defect structures with PBEsol, and then, with r²SCAN+rVV10, the best at each charge that the defect held. A relaxation stops, often at its first step in the second functional, once it is predicted to gain under 4 meV more in the first or 8 meV in the second, and that gain is counted. One that runs out of steps may have up to 50 meV left. The size correction (after Kumagai and Oba) uses a static permittivity of 2.9 to 4.4 by axis. Of three sites it is on the one that is lowest at a charge of 0, by 0.05 and 0.41 eV in PBEsol. Its other charges were started only there, and on another site its levels may differ. Of the eight sites that O has, only three were calculated.", "The remaining notes are on the crystal's structure and ground state.", "In a crystal of molecules, the gap in r²SCAN+rVV10 was typically 35 to 45% narrower than by G₀W₀ in our tests."], "caution": "Some of these results are doubtful; see the notes after them.", "values": {"stable_charges": null, "transition_levels": null}, "structure": {"cell": {"a": 8.009, "b": 9.905, "c": 10.643, "alpha": 109.5, "beta": 95.32, "gamma": 111.68}, "sites": [["C", "2i", 0.0116, 0.2828, 0.444], ["C", "2i", 0.0396, 0.1712, 0.6302], ["C", "2i", 0.0665, 0.7506, 0.7943], ["C", "2i", 0.0426, 0.8982, 0.2849], ["C", "2i", 0.0543, 0.7821, 0.4536], ["C", "2i", 0.1078, 0.7974, 0.6879], ["C", "2i", 0.0997, 0.3767, 0.2259], ["C", "2i", 0.139, 0.4185, 0.1068], ["C", "2i", 0.1739, 0.4163, 0.4631], ["C", "2i", 0.2208, 0.4602, 0.3558], ["C", "2i", 0.2228, 0.922, 0.2784], ["C", "2i", 0.2365, 0.8097, 0.4455], ["C", "2i", 0.3068, 0.1416, 0.0555], ["C", "2i", 0.3188, 0.875, 0.3579], ["C", "2i", 0.3169, 0.9986, 0.1908], ["C", "2i", 0.343, 0.5871, 0.0243], ["H", "2i", 0.0346, 0.0654, 0.7749], ["H", "2i", 0.1632, 0.8132, 0.8945], ["H", "2i", 0.2358, 0.8995, 0.7074], ["H", "2i", 0.198, 0.155, -0.0012], ["H", "2i", 0.2393, 0.6222, 0.9903], ["H", "2i", 0.3157, 0.7778, 0.5093], ["H", "2i", 0.3504, 0.5604, 0.3751], ["H", "2i", 0.3689, 0.0774, 0.9861], ["H", "2i", 0.343, 0.4882, 0.9393], ["H", "2i", 0.4144, 0.2565, 0.1268], ["H", "2i", 0.4579, 0.8895, 0.3511], ["H", "2i", 0.4789, 0.686, 0.0662], ["O", "2i", 0.0338, 0.3457, 0.993], ["O", "2i", 0.2169, 0.0548, 0.1336], ["O", "2i", 0.2496, 0.5005, 0.6999], ["O", "2i", 0.3112, 0.172, 0.7237], ["O", "2i", 0.2967, 0.2162, 0.5384], ["O", "2i", 0.3016, 0.5416, 0.1375], ["O", "2i", 0.4467, 0.6262, 0.6071], ["O", "2i", 0.4685, 0.0099, 0.1737], ["N", "2i", 0.2288, 0.1885, 0.6306], ["N", "2i", 0.2994, 0.5207, 0.5994]], "relaxed_in": "r²SCAN+rVV10", "starting_structure": "a measured one from the Crystallography Open Database"}, "ground_state": {"method": "r²SCAN+rVV10", "program": "our DFT code", "energy_above_hull_meV_per_atom": 406, "magnetic_order": "none"}, "notes_on_the_results": {"notes": ["VASP then ran DD-RSH-CAM on three of the defect's structures and on the perfect cell, with the atoms held. Those are the states that were stable in r²SCAN or might become so, and the hybrid hasn't tested any other charge. The valence-band top is the perfect cell's highest level, moved by r²SCAN's step from its k-point to the true top, and the gap of 4.7 eV is DD-RSH-CAM's by our DFT code. DD-RSH-CAM's share of exact exchange falls from 100% at short range to 33% at long range, which is the inverse of the crystal's electronic permittivity, and is half way between at 0.4 Å.", "Its levels in DD-RSH-CAM aren't settled, since not every run finished soundly.", "Counting from the valence-band top, the study from r²SCAN+rVV10's energies, in HSE06's gap of 3.2 eV, has (+1/0) at 0.68 eV. That puts (+1/0) 2.56 eV below HSE06's conduction-band bottom.", "These further numbers aren't settled. By DD-RSH-CAM's own states, at +1 and 0, (+1/0) lies 1.27 eV above the valence-band top.", "The remaining notes are on the crystal's structure and ground state.", "Its volume ends 5% smaller than in the measured structure from which it began. The calculation leaves out thermal and zero-point expansion."]}, "run_times": {"this_property": ["Our DFT code, r²SCAN DFPT permittivity and Born charges with their ground state (76 atoms, 36 k-points, further k-points of its own for the field's response): 1.7 min on 16 vCPUs (Intel Xeon).", "Our DFT code, RPA@r²SCAN dielectric matrix at one q-point with its ground state (76 atoms, 1 k-point, 2,990 empty bands, 100 eV screening cutoff): 4.0 min on 16 vCPUs (Intel Xeon).", "Our DFT code, DD-RSH-CAM single point (76 atoms, 12 k-points): 5.7 min on 32 vCPUs (Intel Xeon).", "Our DFT code, DD-RSH-CAM's screened stand-in single point with band energies (76 atoms, 12 k-points, bands at 4 k-points): 11 min on 32 vCPUs (Intel Xeon).", "Our DFT code, r²SCAN single point, 2 runs (76 atoms): 18 s (18 k-points) and 54 s (60 k-points) on 16 vCPUs (Intel Xeon).", "Our DFT code, r²SCAN single point with band energies, 3 runs (76 atoms): from 26 s (36 k-points, bands at 4 k-points) to 76 s (18 k-points, bands at 70 k-points) on 16 vCPUs (Intel Xeon), summing to 2.5 min.", "Our DFT code, HSE06 single point with band energies (76 atoms, 12 k-points, bands at 4 k-points): 7.5 min on 32 vCPUs (Intel Xeon).", "Our DFT code, r²SCAN DFPT Γ-point phonons, permittivity and Born charges with their ground state (76 atoms, 36 k-points, further k-points of its own for the field's response): 13 min on 16 vCPUs (Intel Xeon).", "pydefect, finite-size charge corrections, 10 runs: 2 to 4 s each on 4 vCPUs, summing to 26 s.", "Its runs, timed or not, include those on the perfect crystal, and the semilocal search for the defect's structures."]}}